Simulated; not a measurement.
{"formula": "NaGe3P3", "space_group": "Pmc2_1", "property": "the gap in a hybrid whose share of exact exchange follows the crystal's screening", "method": {"name": "a dielectric-dependent hybrid, starting from the crystal as relaxed in r²SCAN", "program": "dft", "run_in": "DD-r²SCANH with spin–orbit coupling", "in_general": "DD-r²SCANH is r²SCAN with a share 1/ε∞ of exact exchange at every range. Elements beyond Ni bring spin–orbit coupling, except beside some lanthanides. Zero-point motion, narrowing wide gaps by up to 1 eV, is omitted. Allowing for both, over 39 solids (Riemelmoser et al., 2026, Nat. Commun. 17, 8323) its mean error was 0.1 eV for gaps under 4.5 eV and 0.4 above. HSE06 rivals it only below 2 eV. The DFT code gives the permittivity and the levels, and our own scripts find the band edges among them.", "caveats": ["This hybrid has no fitted number, but its authors chose r²SCAN as its base by agreement with measured band gaps, and this crystal may have been among those compared."]}, "notes": ["The DFT code calculated the crystal as relaxed in r²SCAN, with no atom moved, in the dielectric-dependent hybrid DD-r²SCANH, which here is r²SCAN with 11.9% exact exchange at every range."], "caution": "Some of these results are doubtful; see the notes after them.", "structure": {"cell": {"a": 3.63, "b": 8.412, "c": 10.444}, "sites": [["Na", "2a", 0, 0.1345, 0], ["Ge", "2a", 0, 0.2053, 0.2854], ["Ge", "2a", 0, 0.502, 0.8508], ["Ge", "2b", 0.5, 0.317, 0.5853], ["P", "2a", 0, 0.2725, 0.7209], ["P", "2b", 0.5, 0.129, 0.4226], ["P", "2b", 0.5, 0.434, 0.9875]], "relaxed_in": "r²SCAN", "starting_structure": "a measured one from the Crystallography Open Database"}, "values": {"band_gap_by_DD-r²SCANH_in_eV": 1.95, "excess_of_the_least_direct_gap_over_the_band_gap_by_DD-r²SCANH_in_eV": 0.3, "electronic_permittivity_by_r²SCAN": 8.4}, "notes_on_the_results": {"notes": ["That share is the inverse of the electronic permittivity, which by perturbation theory in r²SCAN is 8.40, the mean of the principal values 6.64, 8.53 and 10.04. One share is a rough description of screening that differs so much by direction.", "Band gap in DD-r²SCANH, with spin–orbit coupling: 1.95 eV, indirect, from a point near k = (0, 0, 0.44) to the zone-boundary point k = (0.5, 0, 0). The least direct gap is 2.25 eV, at a point near k = (0, 0, 0.44). Without the coupling the band gap is the same. The change that the coupling makes was found on a coarser k-mesh. Here k is in the reciprocal axes of the conventional cell."]}, "run_times": {"this_calculation": ["r²SCAN DFPT permittivity and Born charges with their ground state (14 atoms, 60 k-points, 420-point k-mesh for the density and further k-points of its own for the field's response): 94 s on 16 vCPUs (AMD EPYC).", "r²SCAN-based global hybrid single point with band energies, 2 runs (14 atoms): 71 s (12 k-points, bands at 5 k-points) and 2.5 min (48 k-points, bands at 2 k-points) on 16 vCPUs (Intel Xeon).", "r²SCAN+SOC single point with band energies (14 atoms, 20 k-points, with a search for the band edges over many further k-points): 38 s on 16 vCPUs (Intel Xeon).", "r²SCAN-based global hybrid+SOC single point with band energies (14 atoms, 12 k-points, bands at 3 k-points): 7.7 min on 16 vCPUs (AMD EPYC).", "Together these used 3.6 vCPU-hours."]}}